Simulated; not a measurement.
{"formula": "Ca3Au2Bi2", "space_group": "Cmmm", "property": "surface energy and work function", "of": {"face": "(0 1 0)", "terminations": ["half a plane of Bi, with Ca at 1.88 Å beneath it as cut", "half a plane of Bi, with Ca at 1.96 Å beneath it as cut"]}, "method": {"name": "r²SCAN+rVV10 on a slab", "program": "dft", "known_error": "In our r²SCAN tests, work functions were 0.2 eV too low on average and up to 0.7 (37 faces of 16 crystals), and five elements' mean surface energies within 21% of measurement; compounds' are untested."}, "notes": ["The surface stress is rough: in our test on one face of a metal, it went from 0.8 to 1.9 N/m with the mesh and the thickness.", "The cut leaves half of one plane on each side, and a face that ends in a whole plane can have very different values.", "The cut breaks 24.5 Ca–Bi (3.45 to 3.49 Å), 6.1 Ca–Ca (3.85 Å) and 3.1 Au–Bi (2.96 Å) bonds per nm², for the two new faces together.", "The slab's two sides differ, so its energy and stress are their means, and any pair of numbers is in the order of the terminations.", "The slab is bare and stoichiometric. A learned potential (PET-OMat) chose its cut and starting positions, from which r²SCAN+rVV10 relaxed it, with its middle held. A reconstruction may have been missed, and no other thickness was tried.", "The values leave out spin–orbit coupling."], "caution": "Some of these results are doubtful; see the notes after them.", "structure": {"cell": {"a": 4.47, "b": 22.611, "c": 3.651}, "sites": [["Ca", "2a", 0, 0, 0], ["Ca", "4i", 0, 0.1702, 0], ["Au", "4j", 0, 0.2856, 0.5], ["Bi", "4j", 0, 0.4166, 0.5]], "relaxed_in": "r²SCAN+rVV10", "starting_structure": "a calculated one from the Alexandria database", "slab": {"atoms": 14, "thickness_A": 11.3, "surface_cell": {"a": 3.65, "b": 8.94, "gamma": 90.0}}}, "values": {"mean_surface_energy_J_per_m2": 0.83, "work_function_eV": [3.87, 4.28], "mean_tensile_surface_stress_averaged_over_directions_N_per_m": 0.2, "outer_atoms_move_out_from_slab_middle_A": [{"Bi": -0.36}, {"Bi": -0.13}]}, "ground_state": {"method": "r²SCAN+rVV10", "program": "dft", "energy_above_hull_meV_per_atom": 31, "magnetic_order": "none"}, "notes_on_the_results": {"notes": ["The final run, on a finer mesh than the relaxation's, leaves forces of up to 0.09 eV/Å, so the moves are rough.", "Another cut of this face gives 1.0 J/m², as the mean of its two sides.", "Another cut of this face gives 0.78 J/m²."]}, "run_times": {"this_property": ["The learned potential PET-OMat, first guess at the structure, which DFT may not use (7 atoms): 6 s on 4 vCPUs (AMD EPYC).", "The learned potential PET-OMat, screening and relaxations of candidate slabs, 3 runs (at most 112 atoms): from 27 s (1 face) to 3.1 min (13 faces) on 16 vCPUs, summing to 4.3 min.", "r²SCAN+rVV10 relaxation in a fixed cell, 5 runs (cell with vacuum): from 10 s (7 atoms, 90 k-points, 4 steps) to 89 s (28 atoms, 28 k-points, 6 steps) on 16 vCPUs (Intel Xeon), summing to 4.1 min.", "r²SCAN+rVV10 single point, 9 runs: from 20 s (7 atoms, 1,305 k-points) to 1.7 min (14 atoms, 630 k-points) on 16 vCPUs (Intel Xeon), summing to 7.7 min.", "r²SCAN+rVV10 single point (7 atoms, 195 k-points, cell with vacuum): 55 s on 4 vCPUs (Intel Xeon).", "Together these used 4.4 vCPU-hours.", "These runs were for 5 cuts of its faces together."]}}